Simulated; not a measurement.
{"formula": "C2H6KNO4S2", "space_group": "P2_1/c", "property": "refractive index and optical absorption", "method": {"name": "r²SCAN+rVV10 by independent particles, moved to HSE06's gap, without excitons, local fields, phonons or spin–orbit coupling", "program": "dft", "known_error": "In our tests on 54 crystals with direct gaps over 1.2 eV, it missed the refractive index measured below the gap by 3% on average, while Abbe numbers were about a quarter too high, and absorption near the edge was often only half the measured."}, "notes": ["The onsets share the error of HSE06's gap. In our tests on 19 crystals other than halides to which it gave over 6 eV, HSE06 missed the measured gap, mostly an edge of absorption, by 0.65 eV on average, and was usually too narrow.", "The remaining notes are on the crystal's structure and ground state.", "The gap in r²SCAN+rVV10 is typically 20 to 30% too narrow, by our tests."], "structure": {"cell": {"a": 7.516, "b": 8.372, "c": 11.824, "beta": 107.55}, "sites": [["K", "4e", 0.0675, 0.0228, 0.2893], ["C", "4e", 0.3052, 0.5835, 0.5271], ["C", "4e", 0.408, 0.1656, 0.6046], ["O", "4e", 0.008, 0.7265, 0.3982], ["O", "4e", 0.0543, 0.7041, 0.6127], ["O", "4e", 0.3109, 0.5317, 0.2471], ["O", "4e", 0.4357, 0.1111, 0.3307], ["N", "4e", 0.2353, 0.5969, 0.0269], ["H", "4e", 0.2324, 0.0302, 0.0218], ["H", "4e", 0.2794, 0.2279, 0.6006], ["H", "4e", 0.3577, 0.5964, 0.4513], ["H", "4e", 0.4176, 0.594, 0.6103], ["H", "4e", 0.4348, 0.1644, 0.5191], ["H", "4e", 0.5245, 0.2173, 0.6734], ["S", "4e", 0.1375, 0.7341, 0.518], ["S", "4e", 0.3836, 0.5323, 0.1459]], "relaxed_in": "r²SCAN+rVV10", "starting_structure": "a measured one from the Crystallography Open Database"}, "values": {"refractive_index_at_long_wavelengths": 1.6, "electronic_permittivity": 2.55, "refractive_index_at_589_nm": 1.61, "refractive_index_at_589_nm_by_polarisation": {"at 20° from a": 1.61, "along b": 1.61, "at 38° from c": 1.62}, "birefringence_at_long_wavelengths": 0.016, "birefringence_at_589_nm": 0.017, "abbe_number": 68, "onset_of_direct_absorption_at_1_per_μm_eV": 7.79, "onset_above_band_gap_eV": 0.55, "onset_of_direct_absorption_at_10_per_μm_eV": 8.46, "direct_absorption_at_589_nm_per_μm": 0, "efficiency_of_an_ideal_solar_cell_0.5_μm_thick_by_direct_absorption_percent": 0.0}, "ground_state": {"method": "r²SCAN+rVV10", "program": "dft", "energy_above_hull_meV_per_atom": 211, "magnetic_order": "none"}, "notes_on_the_results": {"notes": ["Every transition is moved up by 1.14 eV, which makes the least direct gap 7.35 eV, as in HSE06. The band gap in HSE06 is 7.24 eV, and without phonons nothing is absorbed between the two.", "The transition across r²SCAN+rVV10's least direct gap, at Γ, is weak: its Kane energy 2|p|²/m is 0.04 eV, as a mean over polarisations. That is summed over the 4 transitions within about 0.03 eV of the lowest. The first transition at that point whose mean Kane energy is 1 eV or more lies 0.89 eV higher.", "Direct absorption that is under 1 per μm, but can still matter in a thick piece, begins at the least direct gap of 7.35 eV.", "Some polarisation reaches 1 per μm at 7.75 eV, and at 8.12 eV all of them do, a spread of 0.36 eV. The first polarisation lies at 47° from a and the last at 12° from a, 59° apart.", "Up to 14 eV, the mean ε₂, smoothed by 0.1 eV, has peaks of 3.0 at 10.5 eV and 3.2 at 12.8 eV."]}, "run_times": {"this_property": ["HSE06 single point with band energies (64 atoms, 12 k-points, bands at 7 k-points): 34 s on 32 vCPUs (AMD EPYC).", "r²SCAN+rVV10 single point with independent-particle optics (64 atoms, 24 k-points, 12-point k-mesh for the optics, 303 bands, k·p interpolation between the k-points): 47 s on 16 vCPUs (AMD EPYC).", "r²SCAN+rVV10 single point with independent-particle optics (64 atoms, 24 k-points, 1 k-point for the optics, 117 empty bands): 35 s on 16 vCPUs (AMD EPYC).", "Together these used 40 vCPU-minutes."]}}